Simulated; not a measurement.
{"formula": "YCuZn", "space_group": "P-62m", "property": "electric field gradients and quadrupole couplings", "method": {"name": "r²SCAN", "program": "dft", "known_error": "In our tests on 74 crystals, 83 quadrupole couplings of various elements lay typically 10% from the measured ones, and within 25% four times in five, though small ones can be far off."}, "caution": "Some of these results are doubtful; see the notes after them.", "structure": {"cell": {"a": 7.043, "c": 3.885}, "sites": [["Y", "3f", 0.4133, 0, 0], ["Cu", "1a", 0, 0, 0], ["Cu", "2d", "1/3", "2/3", 0.5], ["Zn", "3g", 0.7625, 0, 0.5]], "relaxed_in": "r²SCAN", "starting_structure": "a calculated one from the Alexandria database"}, "values": {"sites": null}, "ground_state": {"method": "r²SCAN", "program": "dft", "energy_above_hull_meV_per_atom": 8, "magnetic_order": "none"}, "notes_on_the_results": {"notes": ["The gradients are for atoms at rest. Vzz is the tensor's principal value of largest size, in 10²¹ V/m², and η its asymmetry. C_Q is the size of eQVzz/h, for ⁶³Cu, which has spin 3/2 and Q = −220 mb (Stone, IAEA, INDC(NDS)-0833, 2021). A site's number counts its element's sites in the structure's order. None is given as a value, since a gradient at Cu didn't settle.", "The gradient at Cu1 didn't settle, since its Vzz of about −0.42 changes by 0.11 on a coarser mesh of k-points.", "At Cu2, Vzz = +3.59 along c and η = 0, so ⁶³Cu has C_Q = 19.1 MHz and its NQR line at 9.54 MHz.", "By Löwdin's projections, Cu2's d orbitals hold 9.71 electrons, and dxy + dx²−y² − (dxz + dyz)/2 − dz² is +0.03, with z along the axis of Vzz. These counts move charge from anions to cations, so they compare only between sites with like neighbours, and to about 0.03 electron. A positive imbalance makes Vzz more positive, but uneven p orbitals, which aren't counted, often outweigh it.", "Vzz at other sites: Y +0.82, Zn −0.20. Vzz at Zn is unsure, since it changes much with the k-points.", "At another element's site that isn't called unsure, a coarser mesh of k-points may change the gradient by up to a quarter, or by 0.04 × 10²¹ V/m² where it is small."]}, "run_times": {"this_property": ["r²SCAN single point with electric field gradients (9 atoms, 3,024 k-points): 26 s on 16 vCPUs (AMD EPYC).", "r²SCAN single point with electric field gradients (9 atoms, 1,296 k-points): 53 s on 4 vCPUs (AMD EPYC).", "r²SCAN single point (9 atoms, 637 k-points): 40 s on 4 vCPUs (AMD EPYC).", "Together these used 13 vCPU-minutes."]}}